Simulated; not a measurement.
{"title": "Diffusion of Ir through ordered TiTaN₂, as an interstitial", "series": ["Guests in ordered TiTaN₂, between the sites", "Ir in conducting nitrides, between the sites"], "method": "Plane-wave PAW DFT in our DFT code, in a neutral periodic cell of the ideal crystal, of fixed size, at 0 K, with no zero-point energy or spin–orbit coupling. The learned potential PET-OMat-S 1.0 proposed starting structures, and gives none of the values. r²SCAN relaxed them with quicker settings: a 2×2×2 k-mesh, a smearing of 0.2 eV, coarser grids, larger cores for a host's late metals, and plane waves that fade out around 390 eV. r²SCAN's energies are single points at those structures, on a 6×6×6 mesh (interpolated from a coarser one) with that cutoff at 570 eV and a search for lower electronic and magnetic states, and are extrapolated from a smearing of 0.1 eV to none. PBEsol, RPBE and optB86b-vdW gave single points on the coarse mesh, with spin only where r²SCAN has moments and with those structures stretched to each one's own lattice, and take r²SCAN's correction for the mesh. As a second code, VASP repeated r²SCAN's single points on the coarse mesh, at 600 eV and with its own PAW datasets, and takes the same correction. It's left out where its run seems to have lost the guest's moment, or didn't converge. Tantalum has 13 valence electrons.", "search": "The potential found 19 forms and tried 49 paths between them. r²SCAN then made 23 relaxations, screened the saddles that could matter by single points, and made 14 climbing-image elastic bands, from bent starts. No saddle's vibrations were calculated. The search lets the guest push out a host atom that stays near, but adds no other defect to the ideal crystal. This is diffusion through the perfect lattice, while in a real film grain boundaries are often much faster.", "definitions": "The migration barrier is the highest saddle of the lowest path found on which the guest can travel without end, over the defect's lowest form. The highest saddle over the guest's own element is the solution energy plus the barrier. The guest comes from face-centred cubic Ir. A relaxation volume is by how much the defect would swell the crystal at a fixed shape (which the bulk modulus also assumes), and directions are on the conventional cell's three axes.", "known_errors": "Interstitials' barriers in compounds haven't been checked against measurements. In tests, a final mesh 1.6 times as dense moved 9 barriers by 0.01 eV on average (0.4% of their size, and 0.03 eV at most), and 21 vacancies' formation energies by 0.03 eV on average (1.4% of their size, and 0.13 eV at most). Cells of twice the size moved 14 barriers by 0.09 eV on average (3.0% of their size, and 0.39 eV at most), and 12 vacancies' formation energies by 0.07 eV on average (2.3% of their size, and 0.29 eV at most). VASP in our DFT code's place moved 7 barriers by 0.01 eV on average (0.3% of their size, and 0.02 eV at most), and 4 vacancies' formation energies by 0.01 eV on average (0.3% of their size, and 0.02 eV at most). The search can miss a lower path or form. Of 53 routes that a test searched again, twice as hard and with other potentials, 4 ended with a saddle or a resting form over 0.1 eV lower, and 2 with one that much higher, by up to 23% of the barrier. ", "host": {"name": "ordered TiTaN₂", "structure": "rock salt with its two metals in the γ-LiFeO₂ order, as a model of the random alloy", "space_group": "I4_1/amd (141)", "r²SCAN lattice constants, Å": [4.319, 4.319, 8.647], "r²SCAN bulk modulus, GPa": 322, "supercell": "128 sites, at least 12.22 Å from their images", "formation energy, eV per atom": {"r²SCAN": -1.5, "PBEsol": -1.53, "RPBE": -1.12, "optB86b-vdW": -1.53, "r²SCAN in VASP": -1.51}, "r²SCAN mean Bader charges, e": {"Ti": 1.74, "Ta": 2.06, "N": -1.9}}, "values": {"migration barrier, eV": {"r²SCAN": 0.99, "PBEsol": 0.85, "RPBE": 0.86, "optB86b-vdW": 0.86, "r²SCAN in VASP": 1.0}, "solution energy, eV": {"r²SCAN": 8.67, "PBEsol": 9.44, "RPBE": 8.47, "optB86b-vdW": 9.07, "r²SCAN in VASP": 8.66}, "highest saddle over the guest's own element, eV": {"r²SCAN": 9.66, "PBEsol": 10.29, "RPBE": 9.33, "optB86b-vdW": 9.93, "r²SCAN in VASP": 9.66}, "directions": "That barrier is for travel along [1 0 0] or any equivalent.", "migration barrier in all three dimensions, eV": {"r²SCAN": 1.22, "PBEsol": 1.03, "RPBE": 1.06, "optB86b-vdW": 1.04, "r²SCAN in VASP": 1.23}, "agreement": "r²SCAN, PBEsol, RPBE and optB86b-vdW put the migration barrier from 0.85 to 0.99 eV, a spread of 14% of r²SCAN's value."}, "rates": {"about": "Each is log₁₀ of a rate in s⁻¹, as ν exp(−E/kT) with that functional's energy. ν is 2.9 THz, the frequency in a sine-shaped well of the limiting hop's r²SCAN height, length and mass. That leaves out the entropy and the number of equivalent hops, which can add two or more decades, and an error of 0.1 eV is 0.75 decades at 400 °C.", "one interstitial's passages over the highest saddle": {"100 °C": {"r²SCAN": -1.0, "PBEsol": 1.0, "RPBE": 0.9, "optB86b-vdW": 0.9}, "400 °C": {"r²SCAN": 5.0, "PBEsol": 6.1, "RPBE": 6.0, "optB86b-vdW": 6.1}, "800 °C": {"r²SCAN": 7.8, "PBEsol": 8.5, "RPBE": 8.4, "optB86b-vdW": 8.4}}}, "the lowest form, in r²SCAN": {"form": "The guest lies off the sites, 1.54 Å from the nearest.", "guest's nearest atoms' distances, Å": {"N": [1.99, 1.99, 2.42, 2.42], "Ti": [2.23, 2.23]}, "guest's Bader charge, e": -0.26, "guest's Bader volume, Å³": 14.4, "guest's moment, μB": 0.0, "relaxation volume, Å³": 26.7, "atoms around the guest (x y z from it, Å)": "N -1.41 -0.26 1.38; N 1.41 -0.26 -1.38; Ti 1.50 -0.65 1.52; Ti -1.51 -0.64 -1.52; N 1.10 1.84 1.11; N -1.10 1.84 -1.12; Ta -1.21 1.99 1.20; Ta 1.20 1.99 -1.20; Ta -1.03 -2.39 0.98; Ta 1.03 -2.39 -0.99; N -1.15 -2.61 -1.22; N 1.15 -2.61 1.22"}, "the highest saddle, in r²SCAN": {"on a hop in which": "the guest moves 1.61 Å and an atom of Ti moves 1.09 Å", "guest's nearest atoms' distances, Å": {"N": [1.96, 1.96], "Ti": [2.13], "Ta": [2.39]}, "guest's Bader charge, e": -0.3, "guest's Bader volume, Å³": 14.6, "guest's moment, μB": 0.0, "relaxation volume, Å³": 27.2, "atoms around the guest (x y z from it, Å)": "N -1.14 -0.01 1.60; N 1.58 -0.01 -1.16; Ti -1.55 -0.03 -1.46; Ta 1.62 -0.02 1.76; N -1.05 2.15 -0.97; N -1.05 -2.18 -0.97; Ta 1.27 2.19 -0.78; Ta 1.26 -2.21 -0.77; Ti -0.85 2.18 1.31; Ti -0.85 -2.20 1.30; N 1.33 2.11 1.46; N 1.33 -2.14 1.46; Ti 1.25 -0.02 -3.12; N -0.91 -0.01 -3.25; N -3.35 -0.01 -0.80"}, "path": {"about": "Energies here are r²SCAN's with the quicker settings, over form A, which is the lowest with the final ones. These hops can be repeated without end, and each round advances the guest by 2.16 Å along [1 0 0] on average.", "forms": {"A": {"energy, eV": 0.0, "form": "The guest lies off the sites, 1.54 Å from the nearest."}, "B": {"energy, eV": 0.48, "form": "The guest lies off the sites, 1.13 Å from the nearest. Empty or shared site: Ti (1.1 Å from the guest). An atom of Ti (2.2 Å from the guest) lies off the sites, 1.93 Å from an atom of N."}}, "hops": [{"from": "A", "to": "B", "in which": "the guest moves 1.61 Å and an atom of Ti moves 1.09 Å", "top, eV": 0.89}, {"from": "B", "to": "A", "in which": "the guest moves 0.87 Å", "top, eV": 0.49}]}, "run_times": ["r²SCAN relaxation of the perfect supercell, in our DFT code (128 atoms): 82 s on 16 vCPUs (AMD EPYC).", "r²SCAN single points at the full cutoff, on the fine mesh with a search for lower electronic states, and on the coarse mesh, in our DFT code, 5 runs (128 to 129 atoms): 49 to 94 s each on one H100.", "single points in PBEsol, RPBE, optB86b-vdW, in our DFT code, 2 runs (128 to 129 atoms): 12 to 31 s each on one H100.", "relaxations of a reference crystal or molecule in each functional, in our DFT code, 10 runs (1 to 8 atoms): 7 to 152 s each on 8 vCPUs (AMD EPYC).", "a search for forms and paths with the learned potential PET-OMat-S 1.0, which only proposes structures (129 atoms): 686 s on 8 vCPUs (Intel Xeon).", "a stretch of the search for the lowest path, which is many r²SCAN relaxations and elastic bands, in our DFT code (129 atoms): 578 s on one H100."]}